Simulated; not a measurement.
{"formula": "Bi2MoO6", "space_group": "Cmce", "property": "vacancy", "of": {"defect": "Mo vacancy", "charge": 0}, "method": {"name": "r²SCAN supercell, relaxed in a fixed cell", "program": "dft", "known_error": "In 25 pure metals the vacancy's energy was 0.3 eV from the measured one on average and up to 1.1 eV off, and five vacancies other than O's in compounds with a gap were 0.2 to 1.1 eV too low; no alloy or metallic compound was checked, and of magnetic compounds only two oxides, whose O vacancies were 0.3 and 0.9 eV too high."}, "notes": ["Those differ slightly, which adds to the error of any difference between the runs, and can by itself fail a check.", "Only the neutral defect was calculated, though in a crystal with a gap a charged one may cost less.", "The values leave out spin–orbit coupling.", "The remaining notes are on the crystal's structure and ground state.", "A real form can lie above another if it is made at high pressure or temperature. DFT can also misrank two forms, as r²SCAN puts rutile above anatase, and hcp Co above bcc."], "caution": "The crystal's structure or ground state is in some doubt; see the notes after the results.", "structure": {"cell": {"a": 5.374, "b": 16.632, "c": 5.387}, "sites": [["Bi", "8f", 0, 0.1726, 0.4769], ["Mo", "4a", 0, 0, 0], ["O", "8e", 0.25, 0.2499, 0.25], ["O", "8e", 0.25, 0.4813, 0.25], ["O", "8f", 0, 0.1099, 0.0766]], "relaxed_in": "r²SCAN", "starting_structure": "a calculated one from the Materials Project"}, "values": {"formation_energy_with_its_atom_put_in_its_element_eV": null, "element_as": null, "change_of_net_moment_muB": null}, "ground_state": {"method": "r²SCAN", "program": "dft", "energy_above_hull_meV_per_atom": 59, "magnetic_order": "none"}, "notes_on_the_results": {"notes": ["Its energy isn't settled. Of the 29 atoms over 5.3 Å away, it moves 2 by more than the 0.5 Å that is allowed. The largest such move is O's 0.63 Å, so the supercell may be too small for it, or the crystal unstable. The crystal itself has a lower form, into which the defect lets it relax. With the atom put back, the supercell of 72 atoms relaxes to 50 meV per atom under the crystal, or 3.63 eV in all. There O has moved furthest, by 0.56 Å, and to within 0.1 Å the space group is Pc. The electrons or holes that it frees crowd the bands of so small a supercell, which can make its energy far too high. In a supercell of 72 atoms that repeats every 10.3 Å, the calculation gave 9.65 eV for the vacancy, against bcc Mo (space group Im-3m). That is after 2.15 eV was taken off, by an estimate, for electrons or holes that crowd the bands. The vacancy is set against the supercell relaxed without it, which lies 3.63 eV under the undistorted crystal. A lone vacancy's energy in this crystal may be very different, so nothing here counts as a value. A learned potential (PET-OMat) finds the crystal itself ready to distort, as DFT does, so DFT started from the undistorted crystal. There was no general search for other minima, and one may be lower. Six further starting structures for DFT had a new bond or two between the vacancy's anions. One of those gave the lowest form. Its lead over the other forms may include the crystal's own gain.", "The remaining notes are on the crystal's structure and ground state.", "The crystal lies 59 meV per atom above another structure of this formula, a measured one (COD 9011351) in space group Pca2_1.", "In r²SCAN, a gap as narrow as this crystal's is often half the real one, or less."]}, "run_times": {"this_property": ["The learned potential PET-OMat, relaxations of a supercell with a vacancy (71 atoms, 1 defect position): 92 s on 16 vCPUs (Intel Xeon).", "r²SCAN relaxation in a fixed cell, 13 runs (16 k-points): from 68 s (72 atoms, 7 steps) to 6.4 min (71 atoms, spin-polarised, 17 steps) on 16 vCPUs (AMD EPYC), summing to 47 min.", "r²SCAN single point, 20 runs: from 44 s to 2.1 min (both of those: 71 atoms, 16 k-points, spin-polarised) on 16 vCPUs (AMD EPYC), summing to 30 min.", "r²SCAN single point, 2 runs (18 atoms): 37 s (64 k-points) and 38 s (180 k-points) on 4 vCPUs (AMD EPYC).", "r²SCAN single point, 4 runs (71 atoms, 16 k-points, spin-polarised): 3.2 to 8.5 min each on 16 vCPUs (AMD EPYC), summing to 20 min.", "Together these used 26 vCPU-hours.", "Its runs, timed or not, include those on the perfect crystal, but not any shared ones behind its element's energy."]}}